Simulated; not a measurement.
{"reaction": "[HfCl₃(H₂O)₄]⁺ + Cl⁻ ⇌ [HfCl₄(H₂O)₂] + 2 H₂O", "what": "Binding of Cl⁻, to give Hf(IV) with 4 × chloride, at a net charge of 0", "ligand": {"name": "chloride", "as_a_neutral_molecule": "HCl", "SMILES_without_its_movable_protons,_and_with_its_donors_numbered": "[Cl-:1]"}, "about": "An equilibrium in water at 25 °C and infinite dilution, of the sort that decides what wet etches, cleans and polishes dissolve and keep in solution. A complex here has one central atom, and is given in its lowest form found, with whatever number of bound waters that has. Ions and ligands are crossed to fill series, so many of these species would really precipitate, polymerise or react further, or form too slowly to be seen, and none of that is considered.", "series": ["Binding of Cl⁻, to give M(IV) with 4 × chloride, at a net charge of 0", "Binding of L, with a charge of −1, to give Hf(IV) with 4 × L, at a net charge of 0", "Binding of Cl⁻, to give Hf(IV) with n × chloride, at a net charge of +4 − n"], "method": {"solvent": "There are two models of the water, both inside a continuum. The fuller one gives each solute 12 explicit outer waters, beyond any that are bound to its centre. The other has no outer waters. The continuum has no hydrogen bonds, and hydrates small or highly charged ions too weakly, so without outer waters a reaction that neutralises charge is often too favourable by many powers of ten.", "structures": "The learned potential OrbMol-v2, with a cheap continuum and corrections from DFT, searched the number of bound waters, the donors, the protons' places, the shape and the conformation. The lowest forms were then relaxed in B3LYP-D4 by PySCF, in C-PCM water with SMD's radii, with def2-SVP on H to F, def2-TZVP on heavier atoms (less the main groups' f functions), and diffuse functions on N, chalcogens and halogens. They were ranked by their free energy in ωB97M-V, the main method, less 8 kJ/mol for each bound water, which is our estimate of its gain from outer waters. The lowest was given outer waters, as were any close second and any likely form with one or two more bound waters, which may last only among outer ones. The lowest of those was then taken, by that method and the potential's vibrations, or by DFT's own where those were in doubt. It's used in every method. The model with no outer waters uses the form from which that cluster was begun, which needn't be its own lowest. Except under its clusters, a species is described below as it is with no outer waters.", "outer_waters": "The learned potential searched about 250 arrangements of the outer waters on that form, and B3LYP-D4 relaxed the whole of the likeliest cluster in which the solute keeps its protons and ligands. Its vibrations are from one-sided differences of DFT's forces, less the potential's estimate of their anharmonic error. A solute X has the chemical potential of X(H₂O)₁₂, less that of (H₂O)₁₂ at a twelfth of the liquid's concentration. One minimum so stands for the liquid's many arrangements. Bound waters may come off as it relaxes, which leaves more than 12 outer ones, and those further ones are subtracted at water's own chemical potential. The solute's conformation isn't searched again among the waters, so it may keep an inner hydrogen bond that they would really open. A free ligand, or an ion with only water's ligands, usually has the mean of two or three independent searches. Any CCSD(T) value with outer waters is ωB97M-V's, plus what CCSD(T) changes in the reaction without them, in which each proton is for this counted as H₃O⁺ less H₂O. There is none if a species has another form among the waters.", "free_energies": "All methods share the terms for nuclear motion: a rigid rotor with B3LYP-D4's unscaled harmonic vibrations, from differences of its forces, with Grimme's free-rotor entropy for modes under about 100 cm⁻¹. Small imaginary wavenumbers, which waters' nearly free turns often give, count as real. The terms include the spin's multiplicity and the symmetry number, which for a complex and its clusters is that of its donors on the nearest ideal polyhedron, halved if it's chiral and its ligand isn't. A linear complex has the whole molecule's, if that is larger. Other forms, conformers and orbital degeneracy aren't counted. Solutes are at 1 mol/L, and water is the pure liquid.", "stand_ins": "So it searched again, with a closed-shell element standing in for the centre, for the outer waters of [HfCl₃(H₂O)₄]⁺, and for the outer waters of [HfCl₄(H₂O)₂]. DFT relaxed both results with the real element, and the second was taken if it was clearly lower or a new form.", "energies": "Final energies are single points by PySCF, in the def2-TZVPD basis with density fitting, in SMD's continuum of water at 25 °C, with SMD18's radii for Br and I and at least 2 Å for each metal. Elements past Kr have def2's scalar-relativistic core potentials, and there is no other relativity, no spin–orbit coupling and no counterpoise correction. The second continuum is C-PCM, with 1.2 times the van der Waals radii (1.32 Å for H, and at least 2.4 Å for metals) and no surface tensions. The values in a vacuum are on the same structures. There most ions with two or more negative charges don't bind their last electrons, which only the basis holds in. CCSD(T) is a composite estimate of its basis limit in a vacuum, with ωB97M-V's solvation energy added: Hartree–Fock in quadruple zeta, MP2's correlation extrapolated from triple and quadruple zeta (both by PySCF), and Psi4's DLPNO-CCSD(T) less its local MP2 in triple zeta, with its normal cut-offs, but for a tight one on pairs and looser ones on triples. The bases are jun-cc-pV(n+d)Z for H, B to F and Al to Cl, cc-pwCVnZ for the d block, and aug-cc-pwCVnZ less its highest diffuse shell for the heavier p block, with core potentials from Cu on. The d block's outer cores and the heavier p block's d shells are correlated, and other cores are frozen. On 14 small reactions of ours, the local approximation was 0.014 eV (0.6% of their mean size) from canonical CCSD(T) on average, and at most 0.04 eV (3%), and bound every complex a little too weakly.", "water": "With outer waters, a water molecule's chemical potential is the step from (H₂O)₁₂ to (H₂O)₁₃, by the means of about 16 searches of each. Without them, it's that of one molecule in the continuum, at 55.34 mol/L.", "properties": "Charges, spins and Wiberg's bond orders are of ωB97M-V's orbitals in SMD, in intrinsic atomic orbitals that are built on the free atoms' Hartree–Fock orbitals. The frontier levels are that calculation's too, where the lowest empty one is often a diffuse state, and the dipole is about the centre of mass.", "tests": "Of 464 species that were searched again with twice the starts, 13 came out over 14 kJ/mol lower with outer waters, which is 2.5 powers of ten in a constant, and 13 as much higher. The largest fall was 25 kJ/mol. Of 925 searches of outer waters on ions that had several, 1 ended over 25 kJ/mol above their middle one, or the lower of two. Such a stray is left out, but wouldn't be noticed in a complex with a ligand, which nearly always has only one. In 189 reactions with no outer waters, ωB97M-V/def2-QZVPPD was 2.9 kJ/mol from the main method on average (4.2% of their free energies' mean size). In 189 reactions with no outer waters, ωB97M-V by Psi4 was 0.9 kJ/mol from the main method on average (1.3% of their free energies' mean size).", "runs": "The runs below include those on rival forms, whose warnings needn't apply to the forms that are used."}, "results": [{"model": "with 12 outer waters", "equation": "[HfCl₃(H₂O)₄]⁺ + Cl⁻ ⇌ [HfCl₄(H₂O)₂] + 2 H₂O", "known_error": "Against 553 binding constants that were measured, or follow from measured constants, ωB97M-V's values with 12 outer waters were 2.5 powers of ten off on average (50% of their mean size), with a mean error of +1.8. The other methods' average misses were: PBE0-D3(BJ) 3.3, r²SCAN-D4 2.9, CCSD(T) 2.5 (on 131). Between like-charged cases that differ only in the ion or the ligand, the 2741 changes were off by 67% of their measured mean size, and 92% of the 1754 of a power of ten or more had the right sign. Within one oxidation state, the 2708 changes were off by 67% of their measured mean size, and 92% of the 1736 of a power of ten or more had the right sign. The check of ωB97M-V, whose marks were 2 powers of ten, 50% and 85%, was missed. For the 270 with a ligand that we class, like this one, as binding by one donor, the mean error was +0.3, with a standard deviation of 1.9. For the 47 with this case's charges, the mean error was +0.0, with a standard deviation of 2.1. For the 39 with this ligand, the mean error was −1.0, with a standard deviation of 2.0. Too few have this ion to give an error for those.", "scatter": "Independent searches of one solute's outer waters scatter by about 6 kJ/mol, which here is a standard deviation of about 1.5 in the value.", "log₁₀ K of binding": {"ωB97M-V": -3.3, "PBE0-D3(BJ)": -0.4, "r²SCAN-D4": -2.0, "CCSD(T)": -1.0}, "agreement": "The 4 methods agree in sign, and span 2.9, or 88% of ωB97M-V's value. They share the structures and the model of the water, whose errors aren't in that spread."}, {"model": "with no outer waters", "equation": "[HfCl₃(H₂O)₄]⁺ + Cl⁻ ⇌ [HfCl₄(H₂O)₂] + 2 H₂O", "known_error": "Against 553 binding constants that were measured, or follow from measured constants, ωB97M-V's values with no outer waters were 9.3 powers of ten off on average (185% of their mean size), with a mean error of +9.3. The other methods' average misses were: PBE0-D3(BJ) 10.0, r²SCAN-D4 10.1, LC-ωPBE-D3(BJ) 10.4, CCSD(T) 9.1 (on 188). Between like-charged cases that differ only in the ion or the ligand, the 2741 changes were off by 121% of their measured mean size, and 93% of the 1754 of a power of ten or more had the right sign. Within one oxidation state, the 2708 changes were off by 120% of their measured mean size, and 93% of the 1736 of a power of ten or more had the right sign. The check of ωB97M-V, whose marks were 2 powers of ten, 50% and 85%, was missed. For the 270 with a ligand that we class, like this one, as binding by one donor, the mean error was +6.9, with a standard deviation of 5.1. For the 47 with this case's charges, the mean error was +7.4, with a standard deviation of 4.2. For the 39 with this ligand, the mean error was +8.3, with a standard deviation of 4.2. Too few have this ion to give an error for those.", "log₁₀ K of binding": {"ωB97M-V": 8.8, "PBE0-D3(BJ)": 11.0, "r²SCAN-D4": 9.8, "LC-ωPBE-D3(BJ)": 10.2, "CCSD(T)": 11.1}, "agreement": "The 5 methods agree in sign, and span 2.3, or 26% of ωB97M-V's value. They share the structures and the model of the water, whose errors aren't in that spread.", "in_another_continuum": {"ωB97M-V in C-PCM": 7.6}}], "free_energy's_parts_kJ_per_mol": {"ωB97M-V energy in a vacuum": -492.7, "ωB97M-V SMD solvation": 486.0, "B3LYP-D4 nuclear motion, with spin and symmetry": -43.5, "total with no outer waters": -50.2, "ωB97M-V change to the model with outer waters": 69.3, "total with 12 outer waters": 19.1}, "second_search": {"about": "The species were searched again, with twice the starts and other random numbers, and their outer waters once more. The record's other values are the first search's.", "equation": "[HfCl₃(H₂O)₄]⁺ + Cl⁻ ⇌ [HfCl₄(H₂O)₃] + H₂O", "ωB97M-V's log₁₀ K of binding": {"with 12 outer waters": -3.6, "with no outer waters": 7.2}, "ωB97M-V_free_energy_above_the_first_search's_form_with_no_outer_waters_kJ_per_mol": {"[HfCl₃(H₂O)₄]⁺": 3.5, "Cl⁻": 0.0, "[HfCl₄(H₂O)₂]": 12.6}}, "species": [{"species": "[HfCl₃(H₂O)₄]⁺", "spin": "singlet", "coordination_number": 7, "shape": "pentagonal bipyramidal", "opposite_each_other": ["Cl and Cl"], "bonds_to_the_centre": [{"donor": "Cl", "B3LYP-D4_lengths_Å": [2.449, 2.449, 2.486], "ωB97M-V_bond_orders": [0.8, 0.8, 0.79]}, {"donor": "H₂O", "B3LYP-D4_lengths_Å": [2.221, 2.221, 2.268, 2.285], "ωB97M-V_bond_orders": [0.43, 0.43, 0.38, 0.36]}], "ωB97M-V_charges_e": {"Hf": 1.42, "Cl, on average": -0.46, "H₂O, on average": 0.24}, "most_positive_proton": {"on": "O", "ωB97M-V_charge_e": 0.454, "B3LYP-D4_bond_length_Å": 0.973}, "ωB97M-V_levels_eV": {"highest filled": -10.616, "lowest empty": 0.376}, "ωB97M-V_dipole_D": 11.66, "ωB97M-V_SMD_solvation_energy_kJ_per_mol": -393.2, "CCSD_T1_diagnostic": 0.0127, "B3LYP-D4_zero_point_energy_kJ_per_mol": 268.6, "symmetry_number": 2, "searched": {"relaxations by the learned potential": 352, "constitutions ranked by DFT": 19, "forms that DFT began to relax": 9}, "other_forms": [{"form": "[HfCl₃(H₂O)₅]⁺", "spin": "singlet", "shape": "dodecahedral", "donors": {"Cl": 3, "H₂O": 5}, "free_energy_above_it_with_no_outer_waters_kJ_per_mol": {"ωB97M-V": 14.0, "PBE0-D3(BJ)": 21.1, "r²SCAN-D4": 16.7, "LC-ωPBE-D3(BJ)": 20.7}}, {"form": "[HfCl₃(H₂O)₃]⁺", "spin": "singlet", "shape": "octahedral", "donors": {"Cl": 3, "H₂O": 3}, "free_energy_above_it_with_no_outer_waters_kJ_per_mol": {"ωB97M-V": 7.6, "PBE0-D3(BJ)": 0.5, "r²SCAN-D4": 5.8, "LC-ωPBE-D3(BJ)": 3.5}}], "forms_compared_with_outer_waters": {"about": "Each is from its own search, and as DFT left it. Their free energies are by ωB97M-V and B3LYP-D4's vibrations, since the learned potential's were in doubt here.", "forms": [{"form": "[HfCl₃(H₂O)₄]⁺", "spin": "singlet", "shape": "pentagonal bipyramidal", "donors": {"Cl": 3, "H₂O": 4}, "free_energy_kJ_per_mol": 0}, {"form": "[HfCl₃(H₂O)₅]⁺", "spin": "singlet", "shape": "dodecahedral", "donors": {"Cl": 3, "H₂O": 5}, "free_energy_kJ_per_mol": 15}]}, "its_clusters_with_outer_waters": [{"hydrogen_bonds_given_to_the_outer_waters": 7, "hydrogen_bonds_taken_from_them": 3, "ωB97M-V_charge_on_them_e": 0.6, "B3LYP-D4_bonds_to_the_centre_Å": {"Cl": [2.477, 2.515, 2.559], "H₂O": [2.166, 2.199, 2.216, 2.224]}, "ωB97M-V_chemical_potential_less_that_with_no_outer_waters_kJ_per_mol": -51.8}]}, {"species": "Cl⁻", "spin": "singlet", "ωB97M-V_most_negative_donor's_charge_e": -1.0, "ωB97M-V_levels_eV": {"highest filled": -8.9, "lowest empty": 2.17}, "ωB97M-V_dipole_D": 0.0, "ωB97M-V_SMD_solvation_energy_kJ_per_mol": -269.7, "CCSD_T1_diagnostic": 0.0066, "B3LYP-D4_zero_point_energy_kJ_per_mol": 0.0, "symmetry_number": 1, "its_clusters_with_outer_waters": [{"hydrogen_bonds_given_to_the_outer_waters": 0, "hydrogen_bonds_taken_from_them": 4, "ωB97M-V_charge_on_them_e": -0.25, "ωB97M-V_chemical_potential_less_that_with_no_outer_waters_kJ_per_mol": -32.2}, {"hydrogen_bonds_given_to_the_outer_waters": 0, "hydrogen_bonds_taken_from_them": 4, "ωB97M-V_charge_on_them_e": -0.27, "ωB97M-V_chemical_potential_less_that_with_no_outer_waters_kJ_per_mol": -30.5}, {"hydrogen_bonds_given_to_the_outer_waters": 0, "hydrogen_bonds_taken_from_them": 4, "ωB97M-V_charge_on_them_e": -0.26, "ωB97M-V_chemical_potential_less_that_with_no_outer_waters_kJ_per_mol": -31.9}]}, {"species": "[HfCl₄(H₂O)₂]", "spin": "singlet", "coordination_number": 6, "shape": "octahedral", "opposite_each_other": ["Cl and Cl", "Cl and H₂O", "Cl and H₂O"], "bonds_to_the_centre": [{"donor": "Cl", "B3LYP-D4_lengths_Å": [2.414, 2.415, 2.443, 2.443], "ωB97M-V_bond_orders": [0.91, 0.91, 0.81, 0.81]}, {"donor": "H₂O", "B3LYP-D4_lengths_Å": [2.25, 2.252], "ωB97M-V_bond_orders": [0.36, 0.36]}], "ωB97M-V_charges_e": {"Hf": 1.26, "Cl, on average": -0.43, "H₂O, on average": 0.23}, "most_positive_proton": {"on": "O", "ωB97M-V_charge_e": 0.453, "B3LYP-D4_bond_length_Å": 0.972}, "ωB97M-V_levels_eV": {"highest filled": -10.692, "lowest empty": 0.443}, "ωB97M-V_dipole_D": 11.68, "ωB97M-V_SMD_solvation_energy_kJ_per_mol": -115.3, "CCSD_T1_diagnostic": 0.0133, "B3LYP-D4_zero_point_energy_kJ_per_mol": 137.0, "symmetry_number": 2, "searched": {"relaxations by the learned potential": 352, "constitutions ranked by DFT": 18, "forms that DFT began to relax": 9}, "other_forms": [{"form": "[HfCl₄(H₂O)₃]", "spin": "singlet", "shape": "pentagonal bipyramidal", "donors": {"Cl": 4, "H₂O": 3}, "free_energy_above_it_with_no_outer_waters_kJ_per_mol": {"ωB97M-V": 12.7, "PBE0-D3(BJ)": 20.6, "r²SCAN-D4": 15.8, "LC-ωPBE-D3(BJ)": 18.3}}, {"form": "[HfCl₄(H₂O)₄]", "spin": "singlet", "shape": "dodecahedral", "donors": {"Cl": 4, "H₂O": 4}, "free_energy_above_it_with_no_outer_waters_kJ_per_mol": {"ωB97M-V": 29.0, "PBE0-D3(BJ)": 44.5, "r²SCAN-D4": 34.6, "LC-ωPBE-D3(BJ)": 40.8}}], "B3LYP-D4_harmonic_wavenumbers_cm⁻¹": "62 76 87 104 111 117 121 136 152 155 189 193 206 285 292 300 314 340 368 546 558 1566 1571 3723 3726 3800 3800", "B3LYP-D4_atoms_Å": "Hf 0.000 0.000 0.000; Cl -0.441 1.632 1.725; Cl -2.028 -1.321 0.336; Cl -0.844 1.373 -1.797; Cl 2.361 0.539 -0.318; O 0.827 -1.410 1.547; O 0.464 -1.643 -1.468; H 1.709 -1.321 1.946; H 0.280 -1.924 2.166; H -0.210 -2.234 -1.845; H 1.212 -1.625 -2.090", "forms_compared_with_outer_waters": {"about": "Each is from its own search, and as DFT left it. Their free energies are by ωB97M-V and the learned potential's vibrations, and are unsure by about 10 kJ/mol. ", "forms": [{"form": "[HfCl₄(H₂O)₂]", "spin": "singlet", "shape": "octahedral", "donors": {"Cl": 4, "H₂O": 2}, "free_energy_kJ_per_mol": 0}, {"form": "[HfCl₄(H₂O)₃]", "spin": "singlet", "shape": "pentagonal bipyramidal", "donors": {"Cl": 4, "H₂O": 3}, "free_energy_kJ_per_mol": 13}, {"form": "[HfCl₄(H₂O)₄]", "spin": "singlet", "shape": "dodecahedral", "donors": {"Cl": 4, "H₂O": 4}, "free_energy_kJ_per_mol": 36}]}, "its_clusters_with_outer_waters": [{"hydrogen_bonds_given_to_the_outer_waters": 4, "hydrogen_bonds_taken_from_them": 3, "ωB97M-V_charge_on_them_e": 0.38, "B3LYP-D4_bonds_to_the_centre_Å": {"Cl": [2.447, 2.451, 2.496, 2.507], "H₂O": [2.136, 2.144]}, "ωB97M-V_chemical_potential_less_that_with_no_outer_waters_kJ_per_mol": -32.2}], "the_first_cluster's_B3LYP-D4_atoms_Å": "Hf 0.000 0.000 0.000; Cl -0.237 1.435 2.042; Cl -2.483 -0.229 -0.108; Cl 0.014 1.897 -1.546; Cl 2.432 -0.093 0.290; O -0.087 -1.747 1.240; O 0.207 -1.357 -1.636; H 0.683 -2.118 1.788; H -0.922 -2.159 1.617; H -0.468 -1.496 -2.373; H 0.629 -2.282 -1.456; O 1.165 -3.687 -1.203; H 0.419 -4.141 -0.738; H 1.911 -3.678 -0.553; O -4.687 0.693 4.644; H -4.892 0.496 5.572; H -5.457 0.366 4.151; O -2.348 -0.476 3.841; H -3.193 -0.045 4.121; H -1.874 0.177 3.295; O 3.197 -3.706 0.659; H 3.878 -3.060 0.418; H 2.767 -3.331 1.463; O 1.713 -0.387 4.239; H 1.296 0.221 3.605; H 0.957 -0.728 4.782; O -2.877 -3.212 -1.328; H -2.915 -2.371 -0.831; H -3.793 -3.528 -1.368; O -0.266 -3.974 4.143; H -0.391 -4.892 4.426; H -1.022 -3.758 3.551; O -0.419 -1.515 5.564; H -1.156 -1.124 5.042; H -0.347 -2.430 5.218; O -2.135 -2.790 2.490; H -2.923 -3.072 2.004; H -2.384 -1.972 2.997; O 1.759 -2.700 2.784; H 1.170 -3.280 3.321; H 1.893 -1.884 3.332; O -1.037 -4.797 0.030; H -1.737 -4.266 -0.416; H -1.041 -4.485 0.948; O -1.561 -1.997 -3.452; H -2.100 -1.273 -3.808; H -2.157 -2.489 -2.841"}], "run_times": ["a search by a learned potential (OrbMol-v2, with a cheap continuum), with single points by B3LYP-D4 in C-PCM water in PySCF, 3 runs (3 to 22 atoms): 18 to 279 s each on 8 vCPUs (AMD EPYC).", "relaxation of the likeliest forms by B3LYP-D4 in C-PCM water, in PySCF, 6 runs (16 to 22 atoms): 251 to 768 s each on 8 vCPUs (AMD EPYC, Intel Xeon).", "a search by a learned potential (OrbMol-v2, with a cheap continuum), with single points and forces by B3LYP-D4 in C-PCM water in PySCF, 2 runs (20 to 22 atoms): 278 to 341 s each on 8 vCPUs (AMD EPYC).", "relaxation of the likeliest forms by B3LYP-D4 in C-PCM water, in PySCF (3 atoms): 17 s on 4 vCPUs (AMD EPYC).", "vibrations by B3LYP-D4 in C-PCM water, in PySCF (3 atoms): 5 s on 4 vCPUs (AMD EPYC).", "def2-TZVPD single points in PySCF, in four functionals in SMD water, and in ωB97M-V also in C-PCM and a vacuum, 20 runs (1 to 19 atoms): 9 to 489 s each on 4 vCPUs (AMD EPYC, Intel Xeon).", "vibrations by B3LYP-D4 in C-PCM water, in PySCF, 13 runs (11 to 19 atoms): 162 to 499 s each on 16 vCPUs (AMD EPYC, Intel Xeon).", "a search of outer waters by a learned potential (OrbMol-v2, with a cheap continuum), 13 runs (37 to 55 atoms): 419 to 1,247 s each on 32 vCPUs (AMD EPYC).", "relaxation with outer waters by B3LYP-D4 in C-PCM water, in PySCF, 22 runs (37 to 55 atoms): 214 to 1,517 s each on 16 vCPUs (AMD EPYC, Intel Xeon).", "a search of outer waters by a learned potential (OrbMol-v2, with a cheap continuum), with a closed-shell stand-in for the centre, 9 runs (47 to 55 atoms): 747 to 1,667 s each on 32 vCPUs (AMD EPYC, Intel Xeon).", "def2-TZVPD single points in PySCF, in three functionals in SMD water, 6 runs (47 to 52 atoms): 1,030 to 1,347 s each on 16 vCPUs (AMD EPYC, Intel Xeon).", "def2-TZVPD single points in PySCF, in three functionals in SMD water, 3 runs (53 to 55 atoms): 694 to 881 s each on 32 vCPUs (AMD EPYC, Intel Xeon).", "vibrations with outer waters by B3LYP-D4 in C-PCM water, in PySCF, 15 runs (37 to 55 atoms): 642 to 2,880 s each on 32 vCPUs (AMD EPYC, Intel Xeon).", "single point by B3LYP-D4 in C-PCM water, in PySCF (1 atoms): 11 s on 4 vCPUs (AMD EPYC).", "def2-TZVPD single points in PySCF, in three functionals in SMD water, 4 runs (37 atoms): 501 to 639 s each on 8 vCPUs (AMD EPYC, Intel Xeon).", "a search for forms with more bound waters by a learned potential (OrbMol-v2, with a cheap continuum), with single points by B3LYP-D4 in C-PCM water in PySCF, 2 runs (17 atoms): 47 to 50 s each on 8 vCPUs (AMD EPYC).", "a search by a learned potential (OrbMol-v2, with a cheap continuum), with single points by B3LYP-D4 in C-PCM water in PySCF, 2 runs (20 to 22 atoms): 175 to 278 s each on 16 vCPUs (AMD EPYC).", "a search by a learned potential (OrbMol-v2, with a cheap continuum), with single points and forces by B3LYP-D4 in C-PCM water in PySCF, 2 runs (20 to 22 atoms): 182 to 202 s each on 16 vCPUs (AMD EPYC, Intel Xeon)."]}